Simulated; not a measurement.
{"formula": "Pd4TlSb2As", "space_group": "Imm2", "property": "electric field gradients and quadrupole couplings", "method": {"name": "r²SCAN", "program": "dft", "known_error": "In our tests on 74 crystals, 83 quadrupole couplings of various elements lay typically 10% from the measured ones, and within 25% four times in five, though small ones can be far off."}, "notes": ["The gradients are for atoms at rest. Vzz is the tensor's principal value of largest size. A coupling is the size of eQVzz/h, for the isotope's tabulated quadrupole moment Q (Stone, IAEA, INDC(NDS)-0833, 2021). A site's number counts its element's sites in the structure's order.", "Spin–orbit coupling is left out, which can move the gradients at and beside Tl and Sb. In our tests it moved some heavy elements' by next to nothing, and Bi's in Bi₂Se₃ by over half.", "We haven't compared a gradient at Tl with measurement, so the known error doesn't cover it."], "caution": "Some of these results are doubtful; see the notes after them.", "values": {"sites": {"Pd1": {"Vzz_1e21_V_per_m2": null}, "Pd2": {"Vzz_1e21_V_per_m2": null}, "Tl": {"Vzz_1e21_V_per_m2": -6.7, "asymmetry": 0.43}, "Sb": {"Vzz_1e21_V_per_m2": 3.66, "asymmetry": 0.49, "isotope": "121Sb", "quadrupole_coupling_size_MHz": 48.1, "highest_NQR_line_MHz": 13.8}, "As": {"Vzz_1e21_V_per_m2": -3.75, "asymmetry": 0.02, "Vzz_axis": "along a", "isotope": "75As", "quadrupole_coupling_size_MHz": 28.2, "highest_NQR_line_MHz": 14.1}}}, "structure": {"cell": {"a": 4.01, "b": 11.738, "c": 6.75}, "sites": [["Pd", "4d", 0, 0.1196, 0], ["Pd", "4d", 0, 0.3617, 0.0921], ["Tl", "2a", 0, 0, 0.4], ["Sb", "4d", 0, 0.2798, 0.7121], ["As", "2b", 0, 0.5, 0.3738]], "relaxed_in": "r²SCAN", "starting_structure": "a calculated one, made by putting other elements into a structure from the Materials Project or the Crystallography Open Database and relaxing it with the learned potential PET-OMat"}, "ground_state": {"method": "r²SCAN", "program": "dft", "energy_above_hull_meV_per_atom": 12, "magnetic_order": "none"}, "notes_on_the_results": {"notes": ["In 10²¹ V/m², Vzz comes out as −3.86 (asymmetry 0.44) at Pd1 and −1.29 (asymmetry 0.36) at Pd2. That isn't given as a value, since it's what is left of large parts that cancel, on which our codes have disagreed.", "By Löwdin's projections, As's p orbital along the axis of Vzz holds 1.24 electrons, and the two across it 1.17 each on average. These counts move charge from anions to cations, so they compare only between sites with like neighbours, and to about 0.03 electron. In our tests an imbalance of under 0.2 electron followed the gradient poorly.", "At Tl and Sb, a coarser mesh of k-points may change the gradient by up to a quarter, or by 0.04 × 10²¹ V/m² where it is small.", "The remaining notes are on the crystal's structure and ground state.", "The crystal's relaxation moved far from the starting structure."]}, "run_times": {"this_property": ["r²SCAN single point with electric field gradients, 2 runs (8 atoms): 21 s (1,152 k-points) and 48 s (2,560 k-points) on 16 vCPUs (Intel Xeon).", "r²SCAN single point (8 atoms, 540 k-points): 72 s on 4 vCPUs (Intel Xeon).", "Together these used 23 vCPU-minutes."]}}